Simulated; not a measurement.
{"material": "AuCu on β-Ga₂O₃(100)", "family": "contacts to zinc oxide and gallium oxide", "design": {"semiconductor": "beta-Ga2O3", "face": "(100)", "contact": "AuCu"}, "name": "AuCu on β-Ga₂O₃(100)", "semiconductor": "beta-Ga2O3", "semiconductor_face": "(100)", "contact": "AuCu", "contact_structure": "relaxed from COD 9004223", "contact_space_group": "P4/mmm", "spin": "none, so any magnetic order is left out", "terminating_element": null, "segregated_element": null, "method": "Periodic cells of alternating semiconductor and contact, each with two interfaces and its own orientation of the contact, which takes the strain. The learned potential PET-MAD chose each cell's endings and arrangement. The DFT code then relaxed all but the semiconductor's middle in r²SCAN (PAW, 480 eV). A barrier joins r²SCAN's Fermi level to the bulk's HSE06 band edges through the electrostatic potential in that middle. It and the interface energy are means of the cell's two interfaces. The interface energy is against the bulk semiconductor and the strained contact, whose strain energy is the learned potential's, at the chemical potentials given, which are in the middle of any range that is left free, and against the pure element for any added atoms. That with no reservoir has each cell at the potentials that favour it least, of those that the two crystals allow. A relaxation has settled once its forces are under 0.12 eV/Å and the next step promises under 0.03 eV, or once they are under 0.35 eV/Å and two steps have gained under 0.03 eV.", "check_against_measurements": {"summary": "This method failed its comparison with measurements on such contacts. Against published electron barriers of 28 contacts on ZnO and β-Ga₂O₃, it was 0.57 eV off (root mean square), and 0.28 eV too low on average. The difference between two contacts was 0.75 eV off, which is worse than the 0.25 eV of predicting none, as it makes barriers vary with the metal far more than measured ones do. Compounds and interface energies are unchecked. That comparison came before the search was made to favour stoichiometric faces, and a rerun of most of its cases was still worse than predicting none. The calculated gaps of ZnO and β-Ga₂O₃ are only 2.50 and 4.19 eV, against a measured 3.35 (as quoted in Allen's thesis, University of Canterbury, 2008) and 4.88 (as quoted by Mock et al., Physical Review B 96, 245205, 2017), so hole barriers are probably too low. So these values are this method's, and aren't known to be a real contact's.", "properties": {}}, "notes": ["every interface is clean and at 0 K; the search lets the outer 3 to 4 Å of each crystal mix, which for a reactive metal can take up most or all of the contact, as that may be only 11 Å thick", "the search is short and can miss the lowest arrangement, and the barriers have no image lowering or band bending", "the k-mesh is shifted to leave out the zone's centre, so states at a band's very edge aren't sampled; a negative barrier means that the Fermi level lies in the band, and its size is rough", "in choosing the cells, any more or less O than a stoichiometric face has was priced at whichever end of the semiconductor's range of chemical potentials favours it least"], "caution": "Some of these results are doubtful; see the notes after them.", "electron_barrier_eV": 0.83, "hole_barrier_eV": 3.36, "hse06_band_gap_eV": 4.19, "interface_energy_J_per_m2": 1.36, "interface_energy_with_no_reservoir_J_per_m2": 1.4, "values_are": "means over the cells", "cells_without_a_result": 0, "barrier_standard_error_eV": 0.16, "barrier_standard_error_is": "from the 0.27 eV by which such a contact's cells usually scatter", "chemical_potentials_against_the_elements_eV": {"Ga": -2.61, "O": -1.74, "Au": -0.06, "Cu": -0.06}, "cells": [{"contact_face": "(001)", "contact_strains_percent": [-0.8, -5.1], "area_angstrom2": 70.6, "formula": "Au36Cu27Ga64O96", "electron_barrier_eV": 1.01, "hole_barrier_eV": 3.18, "interface_energy_J_per_m2": 1.24, "k_mesh": [4, 4, 1], "largest_force_eV_per_angstrom": 0.097, "relaxation_settled": true, "thickest_mixed_layer_angstrom": 0.0, "contact_atoms": 63, "contact_atoms_over_3.6_angstrom_from_the_semiconductors": 45, "structure_from_the_learned_potential": {"lattice_angstrom": [[6.077, 5.808, 0.0], [-6.077, 5.808, 0.0], [-1.322, -3.505, 38.488]], "species": ["Cu", "Cu", "Cu", "Cu", "Cu", "Cu", "Cu", "Cu", "Cu", "Au", "Au", "Au", "Au", "Au", "Au", "Au", "Au", "Au", "O", "O", "O", "O", "O", "O", "O", "O", "Ga", "Ga", "Ga", "Ga", "Ga", "Ga", "Ga", "Ga", "O", "O", "O", "O", "O", "O", "O", "O", "Ga", "Ga", "Ga", "Ga", "Ga", "Ga", "Ga", "Ga", "O", "O", "O", "O", "O", "O", "O", "O", "O", "O", "O", "O", "O", "O", "O", "O", "Ga", "Ga", "Ga", "Ga", "Ga", "Ga", "Ga", "Ga", "O", "O", "O", "O", "O", "O", "O", "O", "Ga", "Ga", "Ga", "Ga", "Ga", "Ga", "Ga", "Ga", "O", "O", "O", "O", "O", "O", "O", "O", "O", "O", "O", "O", "O", "O", "O", "O", "Ga", "Ga", "Ga", "Ga", "Ga", "Ga", "Ga", "Ga", "O", "O", "O", "O", "O", "O", "O", "O", "Ga", "Ga", "Ga", "Ga", "Ga", "Ga", "Ga", "Ga", "O", "O", "O", "O", "O", "O", "O", "O", "O", "O", "O", "O", "O", "O", "O", "O", "Ga", "Ga", "Ga", "Ga", "Ga", "Ga", "Ga", "Ga", "O", "O", "O", "O", "O", "O", "O", "O", "Ga", "Ga", "Ga", "Ga", "Ga", "Ga", "Ga", "Ga", "O", "O", "O", "O", "O", "O", "O", "O", "Au", "Au", "Au", "Au", "Au", "Au", "Au", "Au", "Au", "Cu", "Cu", "Cu", "Cu", "Cu", "Cu", "Cu", "Cu", "Cu", "Au", "Au", "Au", "Au", "Au", "Au", "Au", "Au", "Au", "Cu", "Cu", "Cu", "Cu", "Cu", "Cu", "Cu", "Cu", "Cu", "Au", "Au", "Au", "Au", "Au", "Au", "Au", "Au", "Au"], "cartesian_positions_angstrom": [[3.049, 2.976, -15.55], [-1.002, 2.976, -15.534], [3.048, 6.84, -15.533], [-3.029, 4.926, -15.534], [1.01, 4.931, -15.525], [1.022, 8.784, -15.533], [5.088, 4.929, -15.524], [1.01, 1.028, -15.524], [-0.989, 6.837, -15.525], [3.053, 4.898, -13.756], [-3.024, 6.866, -13.754], [1.011, 2.979, -13.762], [-1.008, 1.037, -13.721], [-1.009, 4.919, -13.725], [-0.981, 8.787, -13.759], [-5.038, 4.919, -13.723], [1.038, 6.844, -13.72], [-3.024, 2.979, -13.754], [-1.506, 1.672, -11.003], [1.508, 7.48, -11.004], [-1.529, 7.484, -10.992], [1.531, 1.677, -10.992], [1.507, 10.02, -10.98], [-1.506, 4.211, -10.98], [-1.53, 10.016, -10.969], [1.53, 4.207, -10.969], [-3.039, 2.941, -10.777], [-0.01, 8.749, -10.738], [0.01, 2.941, -10.736], [3.038, 2.94, -10.708], [-1.517, 5.851, -10.066], [-4.555, 5.851, -10.066], [4.559, 5.852, -10.066], [1.521, 5.851, -10.066], [-3.036, 5.864, -9.032], [0.002, 0.06, -9.032], [0.002, 5.867, -9.032], [3.04, 5.872, -9.033], [-3.038, 2.911, -8.874], [-0.002, 8.719, -8.847], [0.003, 2.911, -8.846], [3.038, 2.911, -8.826], [1.525, 8.75, -7.819], [-1.525, 2.942, -7.819], [-1.514, 8.753, -7.796], [1.515, 2.944, -7.795], [-3.038, 5.76, -7.053], [0.001, 11.571, -7.054], [-0.001, 5.763, -7.054], [3.038, 5.766, -7.053], [-1.52, 4.56, -6.986], [-4.555, 4.561, -6.986], [4.559, 4.567, -6.976], [1.518, 4.566, -6.976], [4.555, 7.153, -6.886], [1.522, 7.154, -6.886], [-1.517, 7.148, -6.881], [-4.558, 7.147, -6.881], [-3.038, 5.963, -5.057], [-0.0, 0.156, -5.057], [0.001, 5.964, -5.057], [3.039, 5.965, -5.057], [-3.038, 8.578, -4.931], [0.0, 2.77, -4.931], [0.0, 8.578, -4.931], [3.038, 8.578, -4.931], [-1.519, 7.369, -4.864], [1.519, 1.561, -4.864], [1.519, 7.369, -4.864], [-1.519, 1.561, -4.864], [-3.038, 4.38, -4.054], [0.0, 10.188, -4.054], [0.0, 4.38, -4.054], [3.038, 4.38, -4.054], [-1.519, 4.423, -3.02], [-4.557, 4.423, -3.02], [1.519, 4.423, -3.02], [4.557, 4.423, -3.02], [-1.519, 7.234, -2.931], [-4.557, 7.234, -2.931], [1.519, 7.234, -2.931], [4.557, 7.234, -2.931], [0.0, 7.276, -1.897], [-3.038, 7.276, -1.897], [3.038, 7.276, -1.897], [0.0, 1.469, -1.897], [-1.519, 4.288, -1.087], [1.519, 10.096, -1.087], [1.519, 4.288, -1.087], [-1.519, 10.096, -1.087], [0.0, 3.079, -1.02], [-3.038, 3.079, -1.02], [3.038, 3.079, -1.02], [0.0, 8.886, -1.02], [0.0, 5.69, -0.913], [-3.038, 5.69, -0.913], [3.038, 5.69, -0.913], [0.0, 11.498, -0.913], [-1.519, 4.504, 0.913], [-4.557, 4.504, 0.913], [1.519, 4.504, 0.913], [4.557, 4.504, 0.913], [-1.519, 7.116, 1.02], [-4.557, 7.116, 1.02], [1.519, 7.116, 1.02], [4.557, 7.116, 1.02], [0.0, 5.907, 1.087], [-3.038, 5.907, 1.087], [3.038, 5.907, 1.087], [0.0, 0.099, 1.087], [-1.519, 2.918, 1.897], [1.519, 8.726, 1.897], [1.519, 2.918, 1.897], [-1.519, 8.726, 1.897], [0.0, 2.961, 2.931], [-3.038, 2.961, 2.931], [3.038, 2.961, 2.931], [0.0, 8.769, 2.931], [0.0, 5.772, 3.02], [-3.038, 5.772, 3.02], [3.038, 5.772, 3.02], [0.0, 11.58, 3.02], [1.519, 5.814, 4.054], [-1.519, 5.814, 4.054], [4.557, 5.814, 4.054], [-4.557, 5.814, 4.054], [0.0, 2.826, 4.864], [3.038, 8.634, 4.864], [-3.038, 8.634, 4.864], [0.0, 8.634, 4.864], [1.519, 1.616, 4.931], [-1.519, 1.616, 4.931], [-1.519, 7.424, 4.931], [1.519, 7.424, 4.931], [1.52, 4.23, 5.058], [-1.519, 4.23, 5.058], [-1.519, 10.039, 5.059], [1.52, 10.039, 5.058], [-0.0, 8.855, 6.88], [-3.035, 3.045, 6.882], [3.036, 3.042, 6.886], [0.003, 3.038, 6.887], [-0.0, 5.627, 6.977], [3.04, 5.629, 6.98], [-3.04, 5.632, 6.986], [0.001, 11.443, 6.989], [1.519, 4.43, 7.052], [-1.52, 4.431, 7.053], [4.558, 4.433, 7.053], [-4.559, 4.434, 7.053], [-0.0, 7.251, 7.794], [3.047, 7.251, 7.802], [-3.044, 7.252, 7.815], [0.006, 1.445, 7.824], [1.521, 7.282, 8.828], [-1.516, 7.281, 8.839], [4.557, 7.282, 8.857], [-4.554, 7.282, 8.872], [-1.518, 4.323, 9.032], [-1.518, 10.134, 9.032], [1.521, 4.32, 9.031], [1.521, 10.136, 9.032], [3.04, 4.343, 10.067], [-3.037, 4.345, 10.068], [0.002, 10.153, 10.066], [0.002, 4.344, 10.066], [1.516, 7.255, 10.712], [-1.508, 7.255, 10.727], [4.549, 7.254, 10.752], [-4.553, 7.254, 10.775], [0.009, 5.987, 10.968], [3.026, 5.986, 10.97], [-3.02, 5.985, 10.979], [-0.006, 0.173, 10.986], [3.024, 8.519, 10.994], [0.006, 8.518, 10.99], [-3.023, 8.52, 11.0], [-0.007, 2.716, 11.008], [-4.358, 7.218, 13.76], [3.764, 7.217, 13.75], [-0.295, 11.084, 13.707], [-0.297, 3.354, 13.704], [-2.338, 5.284, 13.733], [-2.337, 9.154, 13.734], [1.729, 9.144, 13.75], [1.728, 5.293, 13.755], [-0.309, 7.217, 13.765], [-0.306, 1.412, 15.528], [-0.309, 9.174, 15.522], [3.766, 5.272, 15.527], [-2.311, 3.356, 15.525], [-0.311, 5.262, 15.521], [-4.361, 5.27, 15.535], [1.714, 3.357, 15.535], [-2.325, 7.219, 15.54], [1.726, 7.221, 15.548], [3.752, 7.218, 17.389], [-0.299, 11.091, 17.401], [1.726, 9.152, 17.399], [1.726, 5.283, 17.395], [-2.326, 9.154, 17.399], [-0.3, 7.218, 17.389], [-0.299, 3.345, 17.403], [-4.35, 7.218, 17.381], [-2.326, 5.282, 17.397], [3.747, 5.285, 19.242], [-0.299, 9.154, 19.242], [1.727, 7.213, 19.244], [1.727, 3.347, 19.243], [-2.328, 7.215, 19.242], [-0.296, 5.286, 19.242], [-0.296, 1.408, 19.244], [-4.349, 5.286, 19.241], [-2.327, 3.347, 19.243], [3.752, 7.217, 21.088], [-0.299, 11.089, 21.097], [1.727, 9.155, 21.088], [1.727, 5.281, 21.109], [-2.325, 9.154, 21.086], [-0.298, 7.217, 21.088], [-0.297, 3.346, 21.085], [-4.349, 7.216, 21.091], [-2.323, 5.282, 21.097]]}, "structure_relaxed_in_r2scan": {"lattice_angstrom": [[6.077, 5.808, 0.0], [-6.077, 5.808, 0.0], [-1.324, -3.5, 38.52]], "species": ["Cu", "Cu", "Cu", "Cu", "Cu", "Cu", "Cu", "Cu", "Cu", "Au", "Au", "Au", "Au", "Au", "Au", "Au", "Au", "Au", "O", "O", "O", "O", "O", "O", "O", "O", "Ga", "Ga", "Ga", "Ga", "Ga", "Ga", "Ga", "Ga", "O", "O", "O", "O", "O", "O", "O", "O", "Ga", "Ga", "Ga", "Ga", "Ga", "Ga", "Ga", "Ga", "O", "O", "O", "O", "O", "O", "O", "O", "O", "O", "O", "O", "O", "O", "O", "O", "Ga", "Ga", "Ga", "Ga", "Ga", "Ga", "Ga", "Ga", "O", "O", "O", "O", "O", "O", "O", "O", "Ga", "Ga", "Ga", "Ga", "Ga", "Ga", "Ga", "Ga", "O", "O", "O", "O", "O", "O", "O", "O", "O", "O", "O", "O", "O", "O", "O", "O", "Ga", "Ga", "Ga", "Ga", "Ga", "Ga", "Ga", "Ga", "O", "O", "O", "O", "O", "O", "O", "O", "Ga", "Ga", "Ga", "Ga", "Ga", "Ga", "Ga", "Ga", "O", "O", "O", "O", "O", "O", "O", "O", "O", "O", "O", "O", "O", "O", "O", "O", "Ga", "Ga", "Ga", "Ga", "Ga", "Ga", "Ga", "Ga", "O", "O", "O", "O", "O", "O", "O", "O", "Ga", "Ga", "Ga", "Ga", "Ga", "Ga", "Ga", "Ga", "O", "O", "O", "O", "O", "O", "O", "O", "Au", "Au", "Au", "Au", "Au", "Au", "Au", "Au", "Au", "Cu", "Cu", "Cu", "Cu", "Cu", "Cu", "Cu", "Cu", "Cu", "Au", "Au", "Au", "Au", "Au", "Au", "Au", "Au", "Au", "Cu", "Cu", "Cu", "Cu", "Cu", "Cu", "Cu", "Cu", "Cu", "Au", "Au", "Au", "Au", "Au", "Au", "Au", "Au", "Au"], "cartesian_positions_angstrom": [[3.052, 2.979, -15.581], [-1.008, 2.981, -15.561], [3.051, 6.853, -15.566], [-3.027, 4.915, -15.563], [1.008, 4.934, -15.555], [1.032, 8.791, -15.56], [5.095, 4.933, -15.555], [1.009, 1.023, -15.558], [-0.983, 6.833, -15.558], [3.051, 4.905, -13.807], [-3.025, 6.862, -13.805], [1.01, 2.98, -13.79], [-1.009, 1.043, -13.754], [-1.007, 4.917, -13.756], [-0.984, 8.788, -13.788], [-5.045, 4.918, -13.754], [1.034, 6.851, -13.752], [-3.026, 2.982, -13.766], [-1.502, 1.67, -10.969], [1.501, 7.478, -10.97], [-1.533, 7.488, -10.937], [1.531, 1.68, -10.936], [1.501, 10.018, -10.941], [-1.501, 4.21, -10.941], [-1.533, 10.01, -10.912], [1.532, 4.202, -10.912], [-3.038, 2.941, -10.796], [-0.013, 8.748, -10.738], [0.012, 2.94, -10.736], [3.038, 2.939, -10.697], [-1.519, 5.849, -10.055], [-4.558, 5.849, -10.055], [4.557, 5.852, -10.055], [1.518, 5.852, -10.055], [-3.039, 5.858, -9.001], [-0.001, 0.058, -8.999], [-0.0, 5.866, -8.999], [3.038, 5.874, -9.001], [-3.039, 2.913, -8.866], [-0.001, 8.721, -8.828], [-0.0, 2.913, -8.827], [3.038, 2.912, -8.798], [1.529, 8.752, -7.826], [-1.53, 2.944, -7.826], [-1.511, 8.754, -7.795], [1.511, 2.947, -7.795], [-3.039, 5.756, -7.053], [0.001, 11.567, -7.052], [-0.002, 5.759, -7.052], [3.038, 5.763, -7.052], [-1.522, 4.554, -6.955], [-4.556, 4.553, -6.956], [4.559, 4.562, -6.943], [1.517, 4.562, -6.943], [4.553, 7.157, -6.865], [1.522, 7.157, -6.865], [-1.517, 7.149, -6.859], [-4.56, 7.149, -6.859], [-3.038, 5.97, -5.035], [-0.0, 0.163, -5.035], [0.0, 5.971, -5.035], [3.038, 5.972, -5.034], [-3.038, 8.578, -4.931], [0.0, 2.77, -4.931], [0.0, 8.578, -4.931], [3.038, 8.578, -4.931], [-1.519, 7.369, -4.864], [1.519, 1.561, -4.864], [1.519, 7.369, -4.864], [-1.519, 1.561, -4.864], [-3.038, 4.38, -4.054], [0.0, 10.188, -4.054], [0.0, 4.38, -4.054], [3.038, 4.38, -4.054], [-1.519, 4.423, -3.02], [-4.557, 4.423, -3.02], [1.519, 4.423, -3.02], [4.557, 4.423, -3.02], [-1.519, 7.234, -2.931], [-4.557, 7.234, -2.931], [1.519, 7.234, -2.931], [4.557, 7.234, -2.931], [0.0, 7.276, -1.897], [-3.038, 7.276, -1.897], [3.038, 7.276, -1.897], [0.0, 1.469, -1.897], [-1.519, 4.288, -1.087], [1.519, 10.096, -1.087], [1.519, 4.288, -1.087], [-1.519, 10.096, -1.087], [0.0, 3.079, -1.02], [-3.038, 3.079, -1.02], [3.038, 3.079, -1.02], [0.0, 8.886, -1.02], [0.0, 5.69, -0.913], [-3.038, 5.69, -0.913], [3.038, 5.69, -0.913], [0.0, 11.498, -0.913], [-1.519, 4.504, 0.913], [-4.557, 4.504, 0.913], [1.519, 4.504, 0.913], [4.557, 4.504, 0.913], [-1.519, 7.116, 1.02], [-4.557, 7.116, 1.02], [1.519, 7.116, 1.02], [4.557, 7.116, 1.02], [0.0, 5.907, 1.087], [-3.038, 5.907, 1.087], [3.038, 5.907, 1.087], [0.0, 0.099, 1.087], [-1.519, 2.918, 1.897], [1.519, 8.726, 1.897], [1.519, 2.918, 1.897], [-1.519, 8.726, 1.897], [0.0, 2.961, 2.931], [-3.038, 2.961, 2.931], [3.038, 2.961, 2.931], [0.0, 8.769, 2.931], [0.0, 5.772, 3.02], [-3.038, 5.772, 3.02], [3.038, 5.772, 3.02], [0.0, 11.58, 3.02], [1.519, 5.814, 4.054], [-1.519, 5.814, 4.054], [4.557, 5.814, 4.054], [-4.557, 5.814, 4.054], [0.0, 2.826, 4.864], [3.038, 8.634, 4.864], [-3.038, 8.634, 4.864], [0.0, 8.634, 4.864], [1.519, 1.616, 4.931], [-1.519, 1.616, 4.931], [-1.519, 7.424, 4.931], [1.519, 7.424, 4.931], [1.519, 4.223, 5.034], [-1.519, 4.224, 5.035], [-1.52, 10.032, 5.036], [1.519, 10.032, 5.036], [-0.001, 8.856, 6.858], [-3.034, 3.045, 6.86], [3.035, 3.04, 6.864], [0.003, 3.037, 6.866], [-0.0, 5.632, 6.942], [3.041, 5.635, 6.945], [-3.04, 5.64, 6.953], [0.002, 11.451, 6.957], [1.52, 4.432, 7.052], [-1.52, 4.435, 7.052], [4.559, 4.437, 7.052], [-4.557, 4.439, 7.053], [-0.004, 7.248, 7.791], [3.05, 7.249, 7.8], [-3.05, 7.251, 7.82], [0.008, 1.444, 7.83], [1.52, 7.283, 8.799], [-1.518, 7.282, 8.818], [4.557, 7.282, 8.839], [-4.556, 7.282, 8.864], [-1.518, 4.327, 8.999], [-1.519, 10.14, 8.999], [1.52, 4.321, 9.0], [1.52, 10.144, 9.001], [3.039, 4.343, 10.054], [-3.037, 4.345, 10.054], [0.0, 10.154, 10.054], [0.0, 4.342, 10.054], [1.516, 7.256, 10.698], [-1.507, 7.255, 10.723], [4.546, 7.255, 10.753], [-4.552, 7.254, 10.793], [0.009, 5.993, 10.908], [3.021, 5.991, 10.916], [-3.016, 5.986, 10.934], [-0.011, 0.176, 10.945], [3.021, 8.516, 10.941], [0.009, 8.514, 10.932], [-3.016, 8.523, 10.962], [-0.011, 2.718, 10.973], [-4.359, 7.218, 13.762], [3.772, 7.22, 13.778], [-0.295, 11.086, 13.741], [-0.293, 3.353, 13.739], [-2.332, 5.287, 13.761], [-2.335, 9.153, 13.762], [1.731, 9.147, 13.797], [1.73, 5.296, 13.797], [-0.31, 7.221, 13.789], [-0.294, 1.41, 15.551], [-0.31, 9.179, 15.551], [3.772, 5.272, 15.552], [-2.305, 3.364, 15.554], [-0.312, 5.263, 15.548], [-4.357, 5.284, 15.557], [1.718, 3.348, 15.56], [-2.333, 7.217, 15.56], [1.73, 7.221, 15.574], [3.754, 7.221, 17.396], [-0.298, 11.097, 17.417], [1.727, 9.159, 17.406], [1.727, 5.285, 17.404], [-2.324, 9.155, 17.409], [-0.3, 7.221, 17.395], [-0.299, 3.346, 17.412], [-4.351, 7.219, 17.398], [-2.325, 5.287, 17.414], [3.749, 5.288, 19.252], [-0.297, 9.158, 19.256], [1.727, 7.22, 19.252], [1.728, 3.35, 19.256], [-2.328, 7.22, 19.261], [-0.296, 5.288, 19.25], [-0.296, 1.412, 19.264], [-4.349, 5.288, 19.262], [-2.327, 3.35, 19.258], [3.752, 7.22, 21.1], [-0.3, 11.095, 21.118], [1.727, 9.156, 21.108], [1.726, 5.289, 21.115], [-2.324, 9.161, 21.103], [-0.298, 7.22, 21.097], [-0.298, 3.354, 21.103], [-4.35, 7.223, 21.11], [-2.322, 5.288, 21.118]]}}, {"contact_face": "(101)", "contact_strains_percent": [0.7, 0.6], "area_angstrom2": 52.9, "formula": "Au26Cu22Ga48O72", "electron_barrier_eV": 0.85, "hole_barrier_eV": 3.34, "interface_energy_J_per_m2": 1.41, "rough_electron_barriers_at_the_semiconductors_upper_and_lower_faces_from_the_field_in_its_middle_eV": [0.72, 0.98], "k_mesh": [6, 4, 1], "largest_force_eV_per_angstrom": 0.038, "relaxation_settled": true, "thickest_mixed_layer_angstrom": 0.0, "contact_atoms": 48, "contact_atoms_over_3.6_angstrom_from_the_semiconductors": 32, "structure_from_the_learned_potential": {"lattice_angstrom": [[0.0, 5.808, 0.0], [-9.115, 0.0, 0.0], [1.428, 1.416, 38.167]], "species": ["Au", "Au", "Cu", "Cu", "Cu", "Cu", "Au", "Au", "Au", "Au", "Au", "Au", "Au", "Au", "Cu", "Cu", "O", "O", "O", "O", "O", "O", "Ga", "Ga", "Ga", "Ga", "Ga", "Ga", "O", "O", "O", "O", "O", "O", "Ga", "Ga", "Ga", "Ga", "Ga", "Ga", "O", "O", "O", "O", "O", "O", "O", "O", "O", "O", "O", "O", "Ga", "Ga", "Ga", "Ga", "Ga", "Ga", "O", "O", "O", "O", "O", "O", "Ga", "Ga", "Ga", "Ga", "Ga", "Ga", "O", "O", "O", "O", "O", "O", "O", "O", "O", "O", "O", "O", "Ga", "Ga", "Ga", "Ga", "Ga", "Ga", "O", "O", "O", "O", "O", "O", "Ga", "Ga", "Ga", "Ga", "Ga", "Ga", "O", "O", "O", "O", "O", "O", "O", "O", "O", "O", "O", "O", "Ga", "Ga", "Ga", "Ga", "Ga", "Ga", "O", "O", "O", "O", "O", "O", "Ga", "Ga", "Ga", "Ga", "Ga", "O", "O", "Ga", "O", "O", "O", "O", "Cu", "Cu", "Cu", "Cu", "Au", "Au", "Au", "Au", "Au", "Au", "Au", "Au", "Cu", "Cu", "Cu", "Cu", "Au", "Au", "Au", "Au", "Cu", "Cu", "Cu", "Cu", "Au", "Au", "Au", "Au", "Cu", "Cu", "Cu", "Cu"], "cartesian_positions_angstrom": [[-2.879, 2.937, -15.981], [-2.882, 0.031, -15.971], [-5.197, 4.393, -15.95], [-0.611, 4.389, -16.008], [-5.196, 1.48, -15.948], [-0.612, 1.484, -16.007], [-7.479, 2.936, -15.698], [-7.482, 0.034, -15.67], [-0.627, 0.031, -13.754], [-5.403, 0.031, -13.678], [-0.601, 2.938, -13.737], [-5.431, 2.938, -13.68], [-3.024, 1.489, -13.518], [-3.025, 4.381, -13.512], [-7.583, 4.402, -13.306], [-7.583, 1.469, -13.305], [-7.595, 1.646, -11.11], [-7.596, 4.226, -11.09], [-1.526, 1.663, -10.956], [-4.547, 1.663, -10.945], [-4.55, 4.211, -10.917], [-1.526, 4.211, -10.928], [-0.031, 2.935, -10.788], [-6.048, 2.935, -10.785], [-3.038, 2.936, -10.727], [-7.594, 0.037, -10.095], [-1.517, 0.039, -10.034], [-4.554, 0.039, -10.026], [-9.088, 0.056, -9.041], [-6.102, 0.057, -9.038], [-3.033, 0.062, -9.002], [-9.096, 2.908, -8.89], [-6.096, 2.908, -8.887], [-3.037, 2.907, -8.838], [-1.503, 2.937, -7.825], [-4.572, 2.937, -7.826], [-7.596, 2.941, -7.816], [-9.108, 5.762, -7.048], [-6.083, 5.762, -7.048], [-3.037, 5.752, -7.045], [-1.505, 4.558, -6.997], [-4.568, 4.559, -6.999], [-7.595, 4.555, -6.978], [-1.504, 1.342, -6.89], [-4.57, 1.342, -6.891], [-7.596, 1.344, -6.887], [-3.038, 0.153, -5.067], [0.001, 0.156, -5.058], [-6.076, 0.155, -5.059], [-3.038, 2.77, -4.931], [0.0, 2.77, -4.931], [-6.076, 2.77, -4.931], [-1.519, 1.561, -4.864], [-7.596, 1.561, -4.864], [-4.557, 1.561, -4.864], [-3.038, 4.38, -4.054], [0.0, 4.38, -4.054], [-6.076, 4.38, -4.054], [-1.519, 4.423, -3.02], [-7.596, 4.423, -3.02], [-4.557, 4.423, -3.02], [-1.519, 1.426, -2.931], [-7.596, 1.426, -2.931], [-4.557, 1.426, -2.931], [0.0, 1.469, -1.897], [-6.076, 1.469, -1.897], [-3.038, 1.469, -1.897], [-1.519, 4.288, -1.087], [-7.596, 4.288, -1.087], [-4.557, 4.288, -1.087], [0.0, 3.079, -1.02], [-6.076, 3.079, -1.02], [-3.038, 3.079, -1.02], [0.0, 5.69, -0.913], [-6.076, 5.69, -0.913], [-3.038, 5.69, -0.913], [-1.519, 4.504, 0.913], [-7.596, 4.504, 0.913], [-4.557, 4.504, 0.913], [-1.519, 1.308, 1.02], [-7.596, 1.308, 1.02], [-4.557, 1.308, 1.02], [0.0, 0.099, 1.087], [-6.076, 0.099, 1.087], [-3.038, 0.099, 1.087], [-1.519, 2.918, 1.897], [-7.596, 2.918, 1.897], [-4.557, 2.918, 1.897], [0.0, 2.961, 2.931], [-6.076, 2.961, 2.931], [-3.038, 2.961, 2.931], [0.0, 5.772, 3.02], [-6.076, 5.772, 3.02], [-3.038, 5.772, 3.02], [-7.596, 0.006, 4.054], [-4.557, 0.006, 4.054], [-1.519, 0.006, 4.054], [0.0, 2.826, 4.864], [-6.076, 2.826, 4.864], [-3.038, 2.826, 4.864], [-7.596, 1.616, 4.931], [-4.557, 1.616, 4.931], [-1.519, 1.616, 4.931], [-7.607, 4.234, 5.069], [-4.545, 4.234, 5.069], [-1.519, 4.232, 5.065], [-6.076, 3.054, 6.88], [-3.014, 3.039, 6.907], [-0.025, 3.039, 6.906], [-6.077, 5.631, 6.986], [-3.015, 5.644, 7.018], [-0.026, 5.644, 7.017], [-4.546, 4.445, 7.039], [-7.61, 4.445, 7.038], [-1.521, 4.426, 7.055], [-6.076, 1.453, 7.786], [-3.0, 1.453, 7.857], [-0.038, 1.453, 7.855], [-4.553, 1.479, 8.836], [-7.601, 1.478, 8.833], [-1.519, 1.478, 8.999], [-4.537, 4.323, 9.0], [-7.616, 4.323, 8.999], [-1.52, 4.328, 9.085], [-6.077, 4.349, 9.991], [-3.056, 4.351, 10.08], [-9.097, 4.351, 10.078], [-4.601, 1.454, 10.711], [-7.554, 1.454, 10.707], [-6.077, 0.174, 10.882], [-6.079, 2.729, 10.91], [-1.523, 1.453, 10.931], [-3.128, 0.152, 11.053], [-3.131, 2.75, 11.074], [-9.024, 0.151, 11.054], [-9.024, 2.749, 11.074], [-8.409, 5.806, 13.208], [-8.411, 2.898, 13.211], [-3.769, 2.899, 13.232], [-3.77, 5.806, 13.232], [-6.075, 4.353, 13.535], [-6.074, 1.446, 13.561], [-1.533, 1.446, 13.551], [-1.529, 4.354, 13.554], [-8.318, 4.354, 15.468], [-8.32, 1.45, 15.492], [-3.786, 4.352, 15.499], [-3.779, 1.449, 15.525], [-6.054, 5.799, 15.765], [-6.054, 2.908, 15.765], [-1.507, 2.905, 15.742], [-1.507, 5.799, 15.744], [-5.585, 4.353, 17.972], [-1.017, 4.352, 17.886], [-5.588, 1.449, 17.964], [-1.026, 1.448, 17.873], [-3.304, 2.91, 17.718], [-7.86, 2.907, 17.701], [-3.304, 5.794, 17.718], [-7.86, 5.798, 17.701], [-3.36, 4.352, 19.982], [-7.857, 4.352, 19.969], [-3.353, 1.448, 19.97], [-7.858, 1.448, 19.961], [-1.028, 2.895, 20.066], [-5.61, 2.891, 20.263], [-1.028, 5.809, 20.066], [-5.61, 5.814, 20.264]]}, "structure_relaxed_in_r2scan": {"lattice_angstrom": [[0.0, 5.808, 0.0], [-9.115, 0.0, 0.0], [1.415, 1.415, 38.3]], "species": ["Au", "Au", "Cu", "Cu", "Cu", "Cu", "Au", "Au", "Au", "Au", "Au", "Au", "Au", "Au", "Cu", "Cu", "O", "O", "O", "O", "O", "O", "Ga", "Ga", "Ga", "Ga", "Ga", "Ga", "O", "O", "O", "O", "O", "O", "Ga", "Ga", "Ga", "Ga", "Ga", "Ga", "O", "O", "O", "O", "O", "O", "O", "O", "O", "O", "O", "O", "Ga", "Ga", "Ga", "Ga", "Ga", "Ga", "O", "O", "O", "O", "O", "O", "Ga", "Ga", "Ga", "Ga", "Ga", "Ga", "O", "O", "O", "O", "O", "O", "O", "O", "O", "O", "O", "O", "Ga", "Ga", "Ga", "Ga", "Ga", "Ga", "O", "O", "O", "O", "O", "O", "Ga", "Ga", "Ga", "Ga", "Ga", "Ga", "O", "O", "O", "O", "O", "O", "O", "O", "O", "O", "O", "O", "Ga", "Ga", "Ga", "Ga", "Ga", "Ga", "O", "O", "O", "O", "O", "O", "Ga", "Ga", "Ga", "Ga", "Ga", "O", "O", "Ga", "O", "O", "O", "O", "Cu", "Cu", "Cu", "Cu", "Au", "Au", "Au", "Au", "Au", "Au", "Au", "Au", "Cu", "Cu", "Cu", "Cu", "Au", "Au", "Au", "Au", "Cu", "Cu", "Cu", "Cu", "Au", "Au", "Au", "Au", "Cu", "Cu", "Cu", "Cu"], "cartesian_positions_angstrom": [[-2.893, 2.937, -16.058], [-2.9, 0.032, -16.045], [-5.201, 4.398, -16.049], [-0.632, 4.4, -16.088], [-5.2, 1.476, -16.049], [-0.633, 1.474, -16.087], [-7.489, 2.936, -15.768], [-7.49, 0.035, -15.761], [-0.628, 0.033, -13.777], [-5.4, 0.033, -13.728], [-0.601, 2.938, -13.758], [-5.435, 2.938, -13.706], [-3.022, 1.491, -13.572], [-3.022, 4.382, -13.568], [-7.58, 4.415, -13.41], [-7.58, 1.46, -13.402], [-7.597, 1.656, -11.05], [-7.597, 4.219, -11.029], [-1.525, 1.672, -10.901], [-4.549, 1.672, -10.891], [-4.548, 4.204, -10.868], [-1.526, 4.205, -10.878], [-0.023, 2.938, -10.784], [-6.053, 2.937, -10.786], [-3.038, 2.937, -10.718], [-7.596, 0.039, -10.086], [-1.519, 0.04, -10.025], [-4.556, 0.04, -10.019], [-9.091, 0.054, -9.007], [-6.102, 0.054, -9.006], [-3.036, 0.056, -8.972], [-9.098, 2.914, -8.86], [-6.096, 2.914, -8.861], [-3.037, 2.913, -8.81], [-1.503, 2.942, -7.821], [-4.574, 2.941, -7.825], [-7.596, 2.946, -7.814], [-9.11, 5.76, -7.05], [-6.083, 5.76, -7.05], [-3.039, 5.749, -7.043], [-1.508, 4.555, -6.957], [-4.57, 4.555, -6.96], [-7.597, 4.554, -6.944], [-1.509, 1.342, -6.866], [-4.57, 1.343, -6.868], [-7.597, 1.345, -6.863], [-3.038, 0.162, -5.039], [0.002, 0.164, -5.032], [-6.076, 0.164, -5.032], [-3.038, 2.77, -4.931], [0.0, 2.77, -4.931], [-6.076, 2.77, -4.931], [-1.519, 1.561, -4.864], [-7.596, 1.561, -4.864], [-4.557, 1.561, -4.864], [-3.038, 4.38, -4.054], [0.0, 4.38, -4.054], [-6.076, 4.38, -4.054], [-1.519, 4.423, -3.02], [-7.596, 4.423, -3.02], [-4.557, 4.423, -3.02], [-1.519, 1.426, -2.931], [-7.596, 1.426, -2.931], [-4.557, 1.426, -2.931], [0.0, 1.469, -1.897], [-6.076, 1.469, -1.897], [-3.038, 1.469, -1.897], [-1.519, 4.288, -1.087], [-7.596, 4.288, -1.087], [-4.557, 4.288, -1.087], [0.0, 3.079, -1.02], [-6.076, 3.079, -1.02], [-3.038, 3.079, -1.02], [0.0, 5.69, -0.913], [-6.076, 5.69, -0.913], [-3.038, 5.69, -0.913], [-1.519, 4.504, 0.913], [-7.596, 4.504, 0.913], [-4.557, 4.504, 0.913], [-1.519, 1.308, 1.02], [-7.596, 1.308, 1.02], [-4.557, 1.308, 1.02], [0.0, 0.099, 1.087], [-6.076, 0.099, 1.087], [-3.038, 0.099, 1.087], [-1.519, 2.918, 1.897], [-7.596, 2.918, 1.897], [-4.557, 2.918, 1.897], [0.0, 2.961, 2.931], [-6.076, 2.961, 2.931], [-3.038, 2.961, 2.931], [0.0, 5.772, 3.02], [-6.076, 5.772, 3.02], [-3.038, 5.772, 3.02], [-7.596, 0.006, 4.054], [-4.557, 0.006, 4.054], [-1.519, 0.006, 4.054], [0.0, 2.826, 4.864], [-6.076, 2.826, 4.864], [-3.038, 2.826, 4.864], [-7.596, 1.616, 4.931], [-4.557, 1.616, 4.931], [-1.519, 1.616, 4.931], [-7.606, 4.225, 5.039], [-4.547, 4.225, 5.04], [-1.519, 4.224, 5.035], [-6.077, 3.053, 6.853], [-3.016, 3.039, 6.877], [-0.022, 3.039, 6.876], [-6.077, 5.637, 6.936], [-3.015, 5.648, 6.97], [-0.022, 5.648, 6.969], [-4.546, 4.448, 7.036], [-7.607, 4.447, 7.036], [-1.519, 4.428, 7.058], [-6.077, 1.447, 7.78], [-2.999, 1.447, 7.851], [-0.039, 1.447, 7.848], [-4.554, 1.475, 8.803], [-7.601, 1.475, 8.803], [-1.518, 1.475, 8.959], [-4.539, 4.33, 8.965], [-7.615, 4.33, 8.966], [-1.518, 4.332, 9.041], [-6.076, 4.346, 9.98], [-3.055, 4.348, 10.061], [-9.098, 4.348, 10.063], [-4.592, 1.45, 10.699], [-7.56, 1.45, 10.698], [-6.077, 0.179, 10.825], [-6.077, 2.717, 10.849], [-1.524, 1.45, 10.941], [-3.118, 0.161, 10.986], [-3.12, 2.74, 11.009], [-9.035, 0.16, 10.995], [-9.033, 2.74, 11.016], [-8.419, 5.788, 13.266], [-8.422, 2.917, 13.262], [-3.813, 2.915, 13.287], [-3.816, 5.79, 13.292], [-6.102, 4.352, 13.591], [-6.104, 1.447, 13.603], [-1.558, 1.446, 13.583], [-1.553, 4.354, 13.595], [-8.342, 4.351, 15.536], [-8.346, 1.449, 15.536], [-3.815, 4.351, 15.562], [-3.81, 1.449, 15.565], [-6.076, 5.795, 15.85], [-6.076, 2.909, 15.85], [-1.53, 2.916, 15.812], [-1.531, 5.788, 15.814], [-5.576, 4.352, 18.038], [-1.008, 4.352, 17.949], [-5.577, 1.448, 18.022], [-1.01, 1.448, 17.92], [-3.29, 2.907, 17.75], [-7.842, 2.909, 17.749], [-3.291, 5.797, 17.749], [-7.843, 5.795, 17.749], [-3.336, 4.352, 20.026], [-7.831, 4.352, 20.045], [-3.336, 1.448, 20.007], [-7.826, 1.448, 20.021], [-0.988, 2.886, 20.139], [-5.577, 2.895, 20.335], [-0.988, 5.818, 20.139], [-5.578, 5.81, 20.337]]}}, {"contact_face": "(001)", "contact_strains_percent": [5.3, 0.6], "area_angstrom2": 35.3, "formula": "Au20Cu16Ga32O48", "electron_barrier_eV": 0.64, "hole_barrier_eV": 3.55, "interface_energy_J_per_m2": 1.42, "rough_electron_barriers_at_the_semiconductors_upper_and_lower_faces_from_the_field_in_its_middle_eV": [0.81, 0.46], "k_mesh": [6, 4, 1], "largest_force_eV_per_angstrom": 0.081, "relaxation_settled": true, "thickest_mixed_layer_angstrom": 0.0, "contact_atoms": 36, "contact_atoms_over_3.6_angstrom_from_the_semiconductors": 28, "structure_from_the_learned_potential": {"lattice_angstrom": [[0.0, 5.808, 0.0], [-6.077, 0.0, 0.0], [-0.923, -3.496, 40.514]], "species": ["Cu", "Cu", "Cu", "Cu", "Au", "Au", "Au", "Au", "O", "O", "O", "O", "Ga", "Ga", "Ga", "Ga", "O", "O", "O", "O", "Ga", "Ga", "Ga", "Ga", "O", "O", "O", "O", "O", "O", "O", "O", "Ga", "Ga", "Ga", "Ga", "O", "O", "O", "O", "Ga", "Ga", "Ga", "Ga", "O", "O", "O", "O", "O", "O", "O", "O", "Ga", "Ga", "Ga", "Ga", "O", "O", "O", "O", "Ga", "Ga", "Ga", "Ga", "O", "O", "O", "O", "O", "O", "O", "O", "Ga", "Ga", "Ga", "Ga", "O", "O", "O", "O", "Ga", "Ga", "Ga", "Ga", "O", "O", "O", "O", "Au", "Au", "Au", "Au", "Cu", "Cu", "Cu", "Cu", "Au", "Au", "Au", "Au", "Cu", "Cu", "Cu", "Cu", "Au", "Au", "Au", "Au", "Cu", "Cu", "Cu", "Cu", "Au", "Au", "Au", "Au"], "cartesian_positions_angstrom": [[-2.604, 2.584, -15.323], [-2.606, 5.485, -15.324], [-5.642, 2.584, -15.323], [-5.644, 5.485, -15.324], [-1.068, 4.025, -13.726], [-4.106, 4.025, -13.726], [-4.115, 6.924, -13.727], [-1.077, 6.924, -13.727], [-1.519, 1.678, -11.015], [-4.56, 4.207, -10.977], [-4.558, 1.678, -11.012], [-1.522, 4.208, -10.98], [-6.079, 2.942, -10.735], [-3.04, 2.942, -10.735], [-4.555, 0.047, -10.075], [-1.517, 0.047, -10.077], [0.001, 0.063, -9.043], [-3.036, 0.063, -9.042], [-3.037, 2.909, -8.849], [-6.075, 2.908, -8.85], [-4.556, 2.944, -7.806], [-1.518, 2.944, -7.807], [0.001, 5.766, -7.055], [-3.038, 5.767, -7.054], [-4.556, 4.567, -6.988], [-1.518, 4.567, -6.991], [-4.558, 1.344, -6.887], [-1.517, 1.344, -6.888], [-3.038, 0.157, -5.06], [0.001, 0.156, -5.062], [-3.038, 2.77, -4.931], [0.0, 2.77, -4.931], [-1.519, 1.561, -4.864], [-4.557, 1.561, -4.864], [-3.038, 4.38, -4.054], [0.0, 4.38, -4.054], [-1.519, 4.423, -3.02], [-4.557, 4.423, -3.02], [-1.519, 1.426, -2.931], [-4.557, 1.426, -2.931], [0.0, 1.469, -1.897], [-3.038, 1.469, -1.897], [-1.519, 4.288, -1.087], [-4.557, 4.288, -1.087], [0.0, 3.079, -1.02], [-3.038, 3.079, -1.02], [0.0, 5.69, -0.913], [-3.038, 5.69, -0.913], [-1.519, 4.504, 0.913], [-4.557, 4.504, 0.913], [-1.519, 1.308, 1.02], [-4.557, 1.308, 1.02], [0.0, 0.099, 1.087], [-3.038, 0.099, 1.087], [-1.519, 2.918, 1.897], [-4.557, 2.918, 1.897], [0.0, 2.961, 2.931], [-3.038, 2.961, 2.931], [0.0, 5.772, 3.02], [-3.038, 5.772, 3.02], [-4.557, 0.006, 4.054], [-1.519, 0.006, 4.054], [0.0, 2.826, 4.864], [-3.038, 2.826, 4.864], [-4.557, 1.616, 4.931], [-1.519, 1.616, 4.931], [-4.557, 4.231, 5.058], [-1.518, 4.231, 5.059], [-6.077, 3.044, 6.884], [-3.037, 3.043, 6.884], [-3.039, 5.633, 6.986], [-6.077, 5.633, 6.986], [-4.558, 4.434, 7.052], [-1.52, 4.434, 7.052], [-6.074, 1.446, 7.813], [-3.035, 1.446, 7.813], [-1.516, 1.48, 8.855], [-4.555, 1.48, 8.855], [-4.557, 4.322, 9.03], [-1.518, 4.322, 9.03], [-3.038, 4.34, 10.065], [0.001, 4.34, 10.065], [-4.557, 1.448, 10.75], [-1.518, 1.448, 10.75], [-6.078, 0.177, 10.965], [-3.039, 0.177, 10.964], [-3.038, 2.717, 11.007], [-0.0, 2.717, 11.007], [-1.995, 3.469, 13.612], [-5.033, 3.469, 13.612], [-5.024, 0.562, 13.625], [-1.986, 0.562, 13.625], [-3.526, 4.893, 15.214], [-6.562, 2.007, 15.213], [-6.565, 4.893, 15.214], [-3.524, 2.007, 15.213], [-5.048, 3.445, 16.905], [-2.01, 3.445, 16.905], [-5.048, 0.541, 16.889], [-2.009, 0.541, 16.889], [-3.528, 1.986, 18.55], [-6.566, 1.986, 18.55], [-3.528, 4.904, 18.55], [-6.566, 4.904, 18.55], [-5.046, 3.444, 20.195], [-2.008, 3.444, 20.195], [-5.046, 0.54, 20.206], [-2.008, 0.54, 20.206], [-3.528, 1.998, 21.852], [-6.566, 1.998, 21.852], [-3.528, 4.89, 21.852], [-6.566, 4.89, 21.852], [-5.048, 3.445, 23.509], [-2.009, 3.445, 23.509], [-5.048, 0.54, 23.502], [-2.009, 0.54, 23.502]]}, "structure_relaxed_in_r2scan": {"lattice_angstrom": [[0.0, 5.808, 0.0], [-6.077, 0.0, 0.0], [-0.937, -3.577, 40.725]], "species": ["Cu", "Cu", "Cu", "Cu", "Au", "Au", "Au", "Au", "O", "O", "O", "O", "Ga", "Ga", "Ga", "Ga", "O", "O", "O", "O", "Ga", "Ga", "Ga", "Ga", "O", "O", "O", "O", "O", "O", "O", "O", "Ga", "Ga", "Ga", "Ga", "O", "O", "O", "O", "Ga", "Ga", "Ga", "Ga", "O", "O", "O", "O", "O", "O", "O", "O", "Ga", "Ga", "Ga", "Ga", "O", "O", "O", "O", "Ga", "Ga", "Ga", "Ga", "O", "O", "O", "O", "O", "O", "O", "O", "Ga", "Ga", "Ga", "Ga", "O", "O", "O", "O", "Ga", "Ga", "Ga", "Ga", "O", "O", "O", "O", "Au", "Au", "Au", "Au", "Cu", "Cu", "Cu", "Cu", "Au", "Au", "Au", "Au", "Cu", "Cu", "Cu", "Cu", "Au", "Au", "Au", "Au", "Cu", "Cu", "Cu", "Cu", "Au", "Au", "Au", "Au"], "cartesian_positions_angstrom": [[-2.589, 2.654, -15.358], [-2.59, 5.554, -15.364], [-5.627, 2.654, -15.358], [-5.628, 5.554, -15.364], [-1.056, 4.104, -13.769], [-4.095, 4.104, -13.769], [-4.102, 7.001, -13.774], [-1.064, 7.001, -13.774], [-1.518, 1.664, -10.967], [-4.559, 4.186, -10.935], [-4.557, 1.664, -10.967], [-1.521, 4.186, -10.934], [-6.077, 2.924, -10.735], [-3.039, 2.924, -10.734], [-4.558, 0.029, -10.064], [-1.52, 0.029, -10.064], [-0.0, 0.048, -9.013], [-3.038, 0.048, -9.013], [-3.038, 2.903, -8.832], [-6.076, 2.903, -8.832], [-4.557, 2.941, -7.808], [-1.519, 2.941, -7.808], [0.0, 5.758, -7.054], [-3.038, 5.758, -7.054], [-4.557, 4.557, -6.961], [-1.519, 4.557, -6.961], [-4.557, 1.339, -6.87], [-1.518, 1.339, -6.87], [-3.039, 0.162, -5.042], [-0.001, 0.162, -5.042], [-3.038, 2.77, -4.931], [0.0, 2.77, -4.931], [-1.519, 1.561, -4.864], [-4.557, 1.561, -4.864], [-3.038, 4.38, -4.054], [0.0, 4.38, -4.054], [-1.519, 4.423, -3.02], [-4.557, 4.423, -3.02], [-1.519, 1.426, -2.931], [-4.557, 1.426, -2.931], [0.0, 1.469, -1.897], [-3.038, 1.469, -1.897], [-1.519, 4.288, -1.087], [-4.557, 4.288, -1.087], [0.0, 3.079, -1.02], [-3.038, 3.079, -1.02], [0.0, 5.69, -0.913], [-3.038, 5.69, -0.913], [-1.519, 4.504, 0.913], [-4.557, 4.504, 0.913], [-1.519, 1.308, 1.02], [-4.557, 1.308, 1.02], [0.0, 0.099, 1.087], [-3.038, 0.099, 1.087], [-1.519, 2.918, 1.897], [-4.557, 2.918, 1.897], [0.0, 2.961, 2.931], [-3.038, 2.961, 2.931], [0.0, 5.772, 3.02], [-3.038, 5.772, 3.02], [-4.557, 0.006, 4.054], [-1.519, 0.006, 4.054], [0.0, 2.826, 4.864], [-3.038, 2.826, 4.864], [-4.557, 1.616, 4.931], [-1.519, 1.616, 4.931], [-4.556, 4.224, 5.033], [-1.518, 4.224, 5.033], [-6.074, 3.05, 6.862], [-3.036, 3.05, 6.862], [-3.035, 5.643, 6.946], [-6.073, 5.643, 6.946], [-4.554, 4.441, 7.044], [-1.516, 4.441, 7.044], [-6.071, 1.448, 7.804], [-3.033, 1.448, 7.804], [-1.514, 1.487, 8.825], [-4.552, 1.487, 8.825], [-4.553, 4.343, 8.993], [-1.515, 4.343, 8.993], [-3.034, 4.362, 10.044], [0.004, 4.362, 10.044], [-4.551, 1.468, 10.733], [-1.513, 1.468, 10.733], [-6.073, 0.202, 10.91], [-3.035, 0.202, 10.91], [-3.03, 2.733, 10.949], [0.008, 2.733, 10.949], [-2.009, 3.414, 13.648], [-5.048, 3.414, 13.648], [-5.034, 0.51, 13.643], [-1.995, 0.51, 13.643], [-3.532, 4.859, 15.232], [-6.57, 1.958, 15.227], [-6.571, 4.859, 15.232], [-3.531, 1.958, 15.227], [-5.052, 3.413, 16.932], [-2.014, 3.413, 16.932], [-5.052, 0.51, 16.933], [-2.013, 0.51, 16.933], [-3.53, 1.967, 18.59], [-6.568, 1.967, 18.59], [-3.53, 4.871, 18.59], [-6.568, 4.871, 18.59], [-5.047, 3.424, 20.293], [-2.008, 3.424, 20.293], [-5.047, 0.52, 20.293], [-2.009, 0.52, 20.294], [-3.528, 1.978, 21.998], [-6.566, 1.978, 21.998], [-3.528, 4.877, 21.997], [-6.566, 4.877, 21.997], [-5.048, 3.431, 23.66], [-2.01, 3.431, 23.66], [-5.048, 0.525, 23.653], [-2.009, 0.525, 23.653]]}}], "notes_on_the_results": {"notes": ["the search could add or remove atoms at the chemical potentials given, as if from a reservoir, and the interface energy includes what that gained; had the two crystals been their only source, with pure elements left over, the same cells would give 1.40 J/m², or less if those elements reacted in turn", "the valence edge is the highest level on the k-mesh, without spin–orbit coupling, so the gap and the hole barrier may be a little over this method's converged values"]}, "run_times": ["structure search with the learned potential PET-MAD, 3 runs (116 to 223 atoms): 553 to 1,663 s each on 16 vCPUs (AMD EPYC).", "r²SCAN relaxation, 3 runs (116 to 223 atoms): 311 to 1,104 s each on 16 vCPUs (Intel Xeon).", "r²SCAN single point (223 atoms): 933 s on 60 vCPUs (Intel Xeon).", "r²SCAN single point, 2 runs (116 to 168 atoms): 177 to 365 s each on 16 vCPUs (AMD EPYC)."]}